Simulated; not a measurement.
{"formula": "NiCu6Zn12", "space_group": "R-3", "property": "optical response and colour of a metal", "method": {"name": "r²SCAN", "program": "dft", "known_error": "In our tests on 21 metals, its reflectance near 633 nm missed the measured one by 4 percentage points in the median, but by 19 to 28 in copper, TiN and AuAl₂, and in an earlier test by 38 in VN."}, "notes": ["The spectrum is that of independent particles, without local fields or spin–orbit coupling. The free electrons' damping isn't calculated, but taken as 0.1 eV. The transitions between bands are smeared by 0.1 eV, and their lifetimes, which would smooth peaks and dips, are left out.", "A reflectance is a flat surface's at normal incidence, and the colour is that of its mirror reflection in daylight. They and ε are means over polarisations. The film is free-standing and has that mean ε, and the sunlight is AM1.5G. The sphere is far smaller than the wavelength, and a value for a range is a mean over photon energy.", "r²SCAN puts the filled d bands of Cu too high, so any transitions from them begin too low, in a true metal by some tenths of an eV.", "The lowest plasmon is taken as the first energy at which ε₁ rises through zero with an ε₂ under 2, or under 5 if that zero is sharp. The strongest peak of energy loss can lie far higher. Over 8 eV ε₁ often grazes zero, so the plasmon can be many eV wide, and another zero could have counted. Its energy hasn't been tested against measurement."], "structure": {"cell": {"a": 8.89, "c": 10.862}, "sites": [["Ni", "3a", 0, 0, 0], ["Cu", "18f", 0.0247, 0.4346, 0.7029], ["Zn", "18f", 0.0333, 0.1848, 0.8171], ["Zn", "18f", 0.061, 0.8477, 0.4116]], "relaxed_in": "r²SCAN", "starting_structure": "a calculated one from the Alexandria database"}, "values": {"unscreened_plasma_energy_of_free_electrons_eV": 5.76, "least_unscreened_plasma_energy_over_polarisations_eV": 5.7, "polarisation_of_plasmon_and_onset": "none, as they are those of the mean ε", "lowest_plasmon_eV": 12.77, "interband_onset_eV": null, "reflectance_percent": {"450 nm": 66, "550 nm": 71, "633 nm": 71, "650 nm": 70}, "permittivity_at_633_nm": {"ε1": -16, "ε2": 33}, "interband_ε2": {"0.5 eV": 84, "0.75 eV": 48, "1 eV": 36, "1.25 eV": 32, "1.5 eV": 29, "2 eV": 30, "3 eV": 13, "5 eV": 5.6}, "plasmonic_quality_−ε1/ε2_at_633_nm": 0.49, "colour_CIELAB": {"L*": 87, "a*": -1, "b*": 4, "C*": 4}, "sunlight_absorbed_by_an_opaque_piece_percent": 29, "daylight_through_a_10_nm_film_percent": 16, "width_of_hyperbolic_range_eV": 0.0, "absorption_of_a_small_sphere_in_water_um2_per_um3": {"400 to 700 nm": 12, "700 to 1350 nm": 3.9}, "mean_interband_ε2_from_800_to_2500_nm": 42}, "ground_state": {"method": "r²SCAN", "program": "dft", "energy_above_hull_meV_per_atom": 33, "magnetic_order": "none"}, "notes_on_the_results": {"notes": ["The free electrons' plasma energy is 5.76 eV (5.8 across c and 5.7 along c). With the transitions between bands, the lowest plasmon lies at 12.77 eV, where the mean ε₁ rises through zero and ε₂, with the free electrons' part, is 1.1.", "The mean ε₂ of the transitions between bands is already over 1 at 0.3 eV, the lowest energy that is looked at, so no onset is given. A clear window, in which it stays under 1 just above the plasmon, is looked for only where the plasmon lies under 5 eV.", "At 633 nm, depending on the polarisation, it reflects 69% across c and 74% along c, a contrast of 5 points.", "The absorption of a small sphere of it in water has no strong, clear peak between 0.5 and 5 eV, but rises to 93 μm² per μm³ by 5 eV. The sphere's plasmon needs ε₁ near −3.5 and a small ε₂."]}, "run_times": {"this_property": ["r²SCAN single point with independent-particle optics (19 atoms, 250 k-points, 225 bands, k·p interpolation between the k-points): 96 s on 16 vCPUs (AMD EPYC)."]}}